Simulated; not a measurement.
{"formula": "KH3PO3F", "space_group": "P2_1/c", "property": "orbital make-up of the electronic states", "method": {"name": "r²SCAN, with Löwdin's projections of the states", "program": "our DFT code", "known_error": "In our tests on 61 crystals, our DFT code and VASP agreed within 0.05 eV on a centre and 1 point on a share nine times in ten, but another choice of orbitals often changes a share by 10 to 60% of itself, and typically moves a centre by 0.1 eV, or by 0.3 for an early metal's d and 0.7 for a metal's p."}, "notes": ["Our DFT code projects the states on free atoms' orbitals, made orthogonal by Löwdin's method, and our own script averages over energy, so counts and shares are approximate.", "A shell's centre is the mean energy of the middle 80% of its filled states, over all its element's atoms, and its marks are the means around their 10% and 90% points. Its count includes its share of the bonds, so a formally empty shell has one too.", "What a shell has below the lowest energy that is counted, as in the 2s bands of N, O and F, is left out, so its count can be short.", "Energies are from the valence-band top, and states are counted down to −12 eV, or −17 for K 3p. A shell may have gaps between its marks, so its centre is a mean and needn't be a level. Weight in a distant band can pull a mark far out, and the centre too.", "The shares of the highest filled and the lowest empty state are means over any states that are degenerate with them. Those within 0.3 eV can differ, since a flatter band nearby can outweigh that state.", "The remaining notes are on the crystal's structure and ground state.", "The gap in r²SCAN is typically 20 to 30% too narrow, by our tests."], "caution": "Some of these results are doubtful; see the notes after them.", "values": {"filled_shells": {"K 3p": {"electrons_per_atom": 6.0, "centre_eV": -10.29, "lower_mark_eV": -10.4, "upper_mark_eV": -10.2}, "H 1s": {"electrons_per_atom": 0.6, "centre_eV": -4.66, "lower_mark_eV": -8.6, "upper_mark_eV": -0.4}, "P 3p": {"electrons_per_atom": 1.5, "centre_eV": -4.73, "lower_mark_eV": -7.2, "upper_mark_eV": -2.5}, "O 2p": {"electrons_per_atom": 5.0, "centre_eV": -2.18, "lower_mark_eV": -6.5, "upper_mark_eV": -0.3}, "F 2p": {"electrons_per_atom": 5.7, "centre_eV": -2.69, "lower_mark_eV": -6.0, "upper_mark_eV": -1.7}}, "shares_within_0.3_eV_of_the_valence_band_top_percent": {"O 2p": 95, "F 2p": 2, "H 1s": 1, "the rest": 2}, "shares_within_0.3_eV_of_the_conduction_band_bottom_percent": {"H 1s": 9, "P 3p": 9, "O 2p": 6, "F 2p": 1, "the rest": 75}, "shares_of_the_highest_filled_state_percent": {"O 2p": 95, "F 2p": 2, "H 1s": 1, "the rest": 2}, "shares_of_the_lowest_empty_state_percent": {"P 3p": 7, "H 1s": 7, "O 2p": 4, "the rest": 81}}, "structure": {"cell": {"a": 6.489, "b": 10.817, "c": 7.768, "beta": 125.33}, "sites": [["K", "4e", 0.059, 0.1833, 0.4492], ["H", "4e", 0.2781, 0.0343, 0.8741], ["H", "4e", 0.2844, 0.5586, 0.7334], ["H", "4e", 0.418, 0.7197, 0.0548], ["P", "4e", 0.3968, 0.0425, 0.2062], ["O", "4e", 0.2241, 0.0713, 0.9623], ["O", "4e", 0.337, 0.5095, 0.2177], ["O", "4e", 0.3709, 0.1526, 0.3142], ["F", "4e", 0.255, 0.7303, 0.4569]], "relaxed_in": "r²SCAN", "starting_structure": "a measured one from the Crystallography Open Database"}, "ground_state": {"method": "r²SCAN", "program": "our DFT code", "energy_above_hull_meV_per_atom": 14, "magnetic_order": "none"}, "notes_on_the_results": {"notes": ["The highest energy at which K 3p holds most of the states is −10.22 eV, and the next band begins 1.30 eV above that.", "The rest of the states lies in shells that aren't named, such as most elements' outer s, or in no orbital, as between the atoms. At the conduction-band bottom it is so large that the named shells are a poor description. Most metals' empty p shells aren't projected on, so their neighbours' counts and shares take in part of that weight."]}, "run_times": {"this_property": ["Our DFT code, r²SCAN single point with density of states (36 atoms, 48 k-points, 405-point k-mesh for the density of states): 45 s on 16 vCPUs (AMD EPYC)."]}}